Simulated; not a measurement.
{"formula": "BaGdAgPo3", "space_group": "Cmcm", "property": "Mössbauer parameters", "of": {"nucleus": "155Gd"}, "method": {"name": "r²SCAN+rVV10", "program": "dft", "known_error": "In our tests its isomer shifts missed 17 measured ones by 0.02 mm/s on average, of a range of 0.7."}, "notes": ["The parameters are for atoms at rest. Velocities are for the γ ray of 86.5 keV. The coupling is eQVzz, for the ground level's tabulated quadrupole moment Q of +1270 mb (Stone, IAEA, INDC(NDS)-0833, 2021).", "The isomer shift is against a source in SmPd₃, from the density at the nucleus by a straight line that is fitted to the measured shifts of 17 sites. Thirteen of those sites are in closely related silicides, and none is in an oxide. In our tests on three metals, Vzz was 0.4 to 1.6 times the measured one.", "Spin–orbit coupling is left out, which can move the gradients at and beside Gd and Po. In our tests it moved some heavy elements' by next to nothing, and Bi's in Bi₂Se₃ by over half.", "The gradients are those of the magnetic state, whose order, uneven filling of the orbitals or slight distortion can give a site a gradient or an asymmetry that the structure's symmetry forbids.", "The remaining notes are on the crystal's structure and ground state.", "Nearly all the compounds of Po from which the hull is built are copies of like elements' compounds, so a missing competing phase is likelier than usual.", "The ground state's band edges weren't searched for again with spin–orbit coupling, so its gap with that may be too wide. The ground state's two gaps alone don't show whether spin–orbit coupling has inverted the bands.", "Without spin–orbit coupling, the gap in r²SCAN+rVV10 of a compound of Pb, Bi or Po can be far wider than the real one, as it is in PbTe and Bi₂Te₃.", "With spin–orbit coupling a gap in r²SCAN+rVV10 is usually too narrow, unless the bands are inverted, so it needn't be nearer the real one than the gap without.", "r²SCAN+rVV10 can choose the wrong magnetic order, or give one to a crystal that really has none."], "caution": "The crystal's structure or ground state is in some doubt; see the notes after the results.", "values": {"sites": {"Gd": {"isomer_shift_mm_per_s": 0.57, "quadrupole_coupling_mm_per_s": 1.36, "Vzz_1e21_V_per_m2": 3.1, "asymmetry": 0.8, "Vzz_axis": "at 50° to its shortest bond (to Po)"}}}, "structure": {"cell": {"a": 4.612, "b": 15.275, "c": 11.734}, "sites": [["Ba", "4c", 0, 0.2416, 0.25], ["Gd", "4a", 0, 0, 0], ["Ag", "4c", 0, 0.533, 0.25], ["Po", "4c", 0, 0.9181, 0.25], ["Po", "8f", 0, 0.3579, 0.5505]], "relaxed_in": "r²SCAN+rVV10", "starting_structure": "a guess, made by putting other elements into another crystal's structure, with its cell estimated from like compounds, by learned potentials and a fit to DFT's volumes"}, "ground_state": {"method": "r²SCAN+rVV10", "program": "dft", "energy_above_hull_meV_per_atom": 0, "magnetic_order": "antiferromagnetic", "kind_of_order_is_decided_in_this_method": false}, "notes_on_the_results": {"notes": ["No hyperfine field is given, since in our tests at Eu and Gd its contact part was 3 to 8 times the whole measured field.", "The remaining notes are on the crystal's structure and ground state.", "The magnetic order is undecided, since the lowest states are too close to rank with confidence.", "The gap depends on the order: in r²SCAN+rVV10 and on the same k-points, another state, with a net moment of 7.0 μB per formula unit, has a gap that is 0.28 eV narrower."]}, "run_times": {"this_property": ["r²SCAN+rVV10 single point with electric field gradients (24 atoms, 48 k-points, spin-polarised): 52 s on 16 vCPUs (AMD EPYC)."]}}